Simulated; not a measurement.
{"formula": "Zr6Co7Al16", "space_group": "Fm-3m", "property": "Raman spectrum", "method": {"name": "harmonic modes at Γ, from force constants by displacements in r²SCAN", "program": "The DFT code, with our own scripts for the modes and their symmetries", "known_error": "In our tests on 8 metals, half of 23 measured Raman lines were met within 2.1%, but three were 13 to 15% off."}, "notes": ["The lines' areas aren't calculated.", "Scattering by magnons is left out.", "The k-points can move a metal's low modes far: in our tests a denser mesh raised one by half in one metal, and made a large imaginary one real in another.", "The remaining notes are on the crystal's structure and ground state.", "r²SCAN puts the magnetic metals Cr, Fe and Co too low in energy beside many of their compounds, so one that has been made can seem unstable, most of all where that element is among its competing phases.", "r²SCAN can give a metal moments that are too large, or that the real one lacks, and can choose the wrong order."], "caution": "Some of these results are doubtful; see the notes after them.", "values": {"lines_allowed_by_symmetry": 11, "strongest_line_cm-1": null, "strongest_line_percent_of_area": null, "strongest_line_efficiency_1e-9_per_cm_per_sr": null, "total_efficiency_1e-9_per_cm_per_sr": null, "lines": [{"frequency_cm-1": 105, "symmetry": "Eg", "kinetic_energy_and_motion": "Zr 90%"}, {"frequency_cm-1": 129, "symmetry": "T2g", "kinetic_energy_and_motion": "Zr 77%, Al 23%"}, {"frequency_cm-1": 153, "symmetry": "A1g", "kinetic_energy_and_motion": "Zr 99%"}, {"frequency_cm-1": 256, "symmetry": "T2g", "kinetic_energy_and_motion": "Al 100%"}, {"frequency_cm-1": 285, "symmetry": "Eg", "kinetic_energy_and_motion": "Al 91%"}, {"frequency_cm-1": 292, "symmetry": "T2g", "kinetic_energy_and_motion": "Al 87%"}, {"frequency_cm-1": 303, "symmetry": "T2g", "kinetic_energy_and_motion": "Al 91%"}, {"frequency_cm-1": 313, "symmetry": "A1g", "kinetic_energy_and_motion": "Al 99%"}, {"frequency_cm-1": 359, "symmetry": "Eg", "kinetic_energy_and_motion": "Al 100%"}, {"frequency_cm-1": 381, "symmetry": "A1g", "kinetic_energy_and_motion": "Al 100%"}, {"frequency_cm-1": 388, "symmetry": "T2g", "kinetic_energy_and_motion": "Al 99%"}], "optical_modes_by_where_symmetry_allows_them": {"Raman": "3A1g + 3Eg + 5T2g", "infrared": "9T1u", "neither Raman nor infrared": "3A2u + 3Eu + 3T1g + 5T2u"}}, "structure": {"cell": {"a": 12.005}, "sites": [["Zr", "24e", 0.3009, 0, 0], ["Co", "4a", 0, 0, 0], ["Co", "24d", 0, 0.25, 0.25], ["Al", "32f", 0.1184, 0.1184, 0.1184], ["Al", "32f", 0.3332, 0.3332, 0.3332]], "relaxed_in": "r²SCAN", "starting_structure": "a calculated one from the Materials Project"}, "ground_state": {"method": "r²SCAN", "program": "dft", "energy_above_hull_meV_per_atom": 4, "magnetic_order": "ferrimagnetic"}, "notes_on_the_results": {"notes": ["In r²SCAN the crystal has no gap, so any laser would be in resonance.", "A separate calculation of its harmonic spectrum, by frozen waves, found no imaginary mode at its own wavevectors."]}, "run_times": {"this_property": ["r²SCAN finite-difference Γ-point phonons with their ground state (29 atoms, 6×6×6 k-mesh, spin-polarised): 17 min on 16 vCPUs (AMD EPYC)."]}}